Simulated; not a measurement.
{"material": "Sn(100) on Ni₂B(112) (CuAl₂ structure)", "family": "metal films on borides", "design": {"metal": "Sn(100)", "substrate": "Ni2B(112)"}, "interface": "Sn(100) on Ni₂B(112) (CuAl₂ structure)", "metal_structure": "β-tin", "model": "A clean film on a clean face, at 0 K. It is strained to a common cell with at least six of its atoms to a layer, and never to a smaller one or a multiple of that, even where the two lattices match, so it usually meets the face at many different sites. The work of adhesion is the work to part them, or twice the metal's surface energy if that is less. The contact angle follows from it by the Young–Dupré equation.", "method": "r²SCAN+rVV10 with PAW at 450 eV, in the DFT code. The learned potential PET-MAD searched for the face's reconstruction and the film's placing, and DFT relaxed the lowest that it found, with the ceramic's lower half held and the film's outer layers rigid. There is no dipole correction. Each material's crystal and surface energy, and an insulator's band edges, were calculated once beforehand, and aren't among this design's timed runs.", "check_against_measurements": {"summary": "The work of adhesion was compared with published wetting, mostly read at second hand (Samsonov 1973, Passerone 2006 and 2007, and others). Nearly all is of liquid drops, whose works were divided by 0.78, the median ratio of the liquids' measured tensions to the calculated surface energies. On 18 pairs, changes were 1.21 J/m² off, against 1.36 for predicting none. All 18 were calculated to wet fully, though 13 were measured at over 90°, perhaps on oxidised faces. Each value is then twice the metal's surface energy, whatever the substrate. With one disputed pair, Cu on TiB₂, the method is no better than predicting no change. The height is unchecked. Those pairs are all on TiB₂, ZrB₂ and HfB₂, so the other borides are unchecked, as are films of Sb, Bi and compounds.", "properties": {"work of adhesion": {"bar": "missed, with an error in a change of 1.21 J/m² where at most 0.45 was allowed, and 55% of signs right where 80% were needed", "least_change_taken_as_resolved": "1.3 J/m²"}}}, "known_limit": "The work to part is the strained film's, while the metal's surface energy is the unstrained one. The contact angle, the cap on the work of adhesion and any interface energy therefore mix the two, and may be biased where the strain changes the film's area by over 5%, as it does in this cell. The size of that bias wasn't calculated.", "warnings": ["To fit the cell, the film is strained by over 7% in one direction, far more than a thick film would hold. The work to part is that strained film's, while the metal's surface energy, which sets the contact angle and caps the work of adhesion, is the unstrained one."], "caution": "Some of these results are doubtful; see the notes after them.", "work_of_adhesion_J_per_m2": 1.19, "work_to_part_J_per_m2": 2.49, "work_to_part_before_sides_relax_J_per_m2": 3.02, "work_to_part_by_PET_MAD_J_per_m2": 2.02, "given_back_as_sides_relax_J_per_m2": {"film": 0.35, "ceramic": 0.17}, "contact_angle_degrees": 0, "metal_surface_energy_J_per_m2": 0.59, "ceramic_surface_energy_mean_of_both_faces_J_per_m2": 2.88, "first_layer_above_highest_ceramic_atom_angstrom": 1.62, "first_layer_to_nearest_ceramic_atom": {"Sn–Ni": {"least_angstrom": 2.51, "mean_angstrom": 2.6, "film_atoms": 10, "film_atoms_near_the_least": 10, "near_means_within_angstrom": 0.35}, "Sn–B": {"least_angstrom": 2.41, "mean_angstrom": 2.91, "film_atoms": 10, "film_atoms_near_the_least": 3, "near_means_within_angstrom": 0.35}}, "in_the_top_angstrom_of_a_cell_of_the_bare_face": "3 Ni and 2 B", "area_angstrom2": 84.8, "film_principal_strains": [0.0031, -0.0867], "angle_as_laid_between_film_shortest_in_plane_bond_and_face_shortest_repeat_degrees": 0.0, "k_mesh": [3, 3, 1], "crystals": ["Ni₂B is indexed in I4/mcm, with a = 4.919 Å, c = 4.199 Å, as DFT relaxed it. It started from the Crystallography Open Database's entry 1511265, which PET-MAD relaxed first."], "structure_relaxed_by_PET_MAD": {"cell_angstrom": [[-6.957, 4.063, 0.0], [-6.957, -8.126, 0.0], [0.0, 0.0, 30.23]], "elements": ["Ni", "Ni", "Ni", "Ni", "Ni", "Ni", "B", "B", "B", "Ni", "Ni", "Ni", "B", "B", "B", "Ni", "Ni", "Ni", "Ni", "Ni", "Ni", "Ni", "Ni", "Ni", "Ni", "Ni", "Ni", "B", "B", "B", "B", "B", "B", "Ni", "Ni", "Ni", "Ni", "Ni", "Ni", "Ni", "Ni", "Ni", "Ni", "Ni", "Ni", "B", "B", "B", "B", "B", "B", "Ni", "Ni", "Ni", "Ni", "Ni", "Ni", "Ni", "Ni", "Ni", "Ni", "Ni", "Ni", "B", "B", "B", "B", "B", "B", "Ni", "Ni", "Ni", "Ni", "Ni", "Ni", "Ni", "Ni", "Ni", "B", "B", "B", "Ni", "Ni", "Ni", "B", "B", "B", "Ni", "Ni", "Ni", "Sn", "Sn", "Sn", "Sn", "Sn", "Sn", "Sn", "Sn", "Sn", "Sn", "Sn", "Sn", "Sn", "Sn", "Sn", "Sn", "Sn", "Sn", "Sn", "Sn", "Sn", "Sn", "Sn", "Sn", "Sn", "Sn", "Sn", "Sn", "Sn", "Sn", "Sn", "Sn", "Sn", "Sn", "Sn", "Sn", "Sn", "Sn", "Sn", "Sn"], "positions_angstrom": [[-8.696, -3.377, 5.5], [-1.74, 0.686, 5.5], [-8.696, 0.686, 5.5], [-4.0, -4.5, 6.013], [-10.957, -4.5, 6.013], [-4.0, -0.437, 6.013], [-10.349, -2.422, 6.047], [-3.392, 1.641, 6.047], [-3.392, -2.422, 6.047], [-6.436, -4.5, 6.013], [-6.436, 3.626, 6.013], [-6.436, -0.437, 6.013], [-7.044, -2.422, 6.047], [-7.044, -6.485, 6.047], [-7.044, 1.641, 6.047], [-8.696, -1.335, 6.594], [-8.696, -5.398, 6.594], [-1.74, -1.335, 6.594], [-12.175, -2.424, 6.922], [-5.218, 1.639, 6.922], [-5.218, -2.424, 6.922], [-7.523, -3.39, 7.808], [-7.523, -7.452, 7.808], [-7.523, 0.673, 7.808], [-9.87, -3.39, 7.808], [-2.913, 0.673, 7.808], [-2.913, -3.39, 7.808], [-6.936, -1.365, 7.744], [-6.936, -5.427, 7.744], [-6.936, 2.698, 7.744], [-10.457, -1.364, 7.745], [-10.457, -5.427, 7.745], [-3.5, -1.364, 7.745], [-5.218, -4.402, 8.351], [-12.174, -4.402, 8.351], [-5.218, -0.339, 8.351], [-8.696, -1.292, 8.962], [-8.696, -5.355, 8.962], [-1.739, -1.292, 8.962], [-11.001, -2.297, 9.569], [-4.044, 1.766, 9.569], [-4.044, -2.297, 9.569], [-6.39, -6.36, 9.569], [-6.39, 1.766, 9.569], [-6.39, -2.297, 9.569], [-10.435, -0.265, 9.569], [-10.435, -4.328, 9.569], [-3.478, -0.265, 9.569], [-6.956, -0.265, 9.569], [-6.956, -4.328, 9.569], [-6.956, 3.798, 9.569], [-8.688, -3.297, 10.155], [-1.733, 0.757, 10.179], [-8.685, 0.767, 10.183], [-5.209, -4.266, 10.787], [-12.18, -4.277, 10.792], [-5.216, -0.182, 10.801], [-7.515, -1.167, 11.36], [-7.52, -5.251, 11.344], [-7.51, 2.866, 11.388], [-9.851, -1.204, 11.343], [-9.844, -5.283, 11.316], [-2.904, -1.179, 11.359], [-6.939, -3.238, 11.403], [-6.941, -7.298, 11.424], [-6.928, 0.833, 11.459], [-10.451, -3.24, 11.368], [-3.512, 0.835, 11.426], [-3.478, -3.231, 11.408], [-12.183, -2.198, 12.147], [-5.247, 1.854, 12.225], [-5.216, -2.208, 12.135], [-8.71, -3.322, 12.542], [-1.748, 0.811, 12.585], [-8.679, 0.782, 12.599], [-4.006, -4.222, 13.194], [-10.987, -4.227, 13.117], [-3.993, -0.13, 13.271], [-10.378, -2.219, 13.023], [-3.408, 1.912, 13.034], [-3.345, -2.183, 13.038], [-6.466, -4.222, 13.271], [-13.38, -4.161, 13.279], [-6.461, -0.161, 13.343], [-7.085, -2.194, 13.004], [-7.052, -6.238, 13.023], [-7.051, 1.886, 13.116], [-8.729, -1.323, 13.78], [-8.734, -5.31, 13.906], [-1.73, -1.247, 13.867], [-16.222, -3.251, 15.381], [-12.084, -7.474, 15.529], [-14.684, -8.527, 15.897], [-17.6, -9.404, 15.548], [-13.438, -2.058, 15.369], [-10.806, -4.407, 15.602], [-13.756, -5.112, 15.7], [-16.567, -6.329, 16.037], [-19.122, -6.482, 14.747], [-21.89, -7.432, 15.46], [-8.785, -3.744, 18.721], [-11.563, -4.542, 18.736], [-14.359, -5.379, 18.742], [-17.196, -6.133, 18.869], [-19.921, -7.027, 18.858], [-15.816, -2.735, 18.707], [-18.61, -3.518, 18.655], [-14.402, -8.451, 18.875], [-17.215, -9.209, 18.628], [-13.043, -1.92, 18.797], [-16.463, -2.928, 21.796], [-12.289, -7.803, 21.796], [-15.072, -8.616, 21.796], [-17.854, -9.428, 21.796], [-13.68, -2.115, 21.796], [-10.898, -4.35, 21.796], [-13.68, -5.162, 21.796], [-16.463, -5.975, 21.796], [-19.246, -6.788, 21.796], [-22.028, -7.6, 21.796], [-8.811, -3.74, 24.73], [-11.593, -4.553, 24.73], [-14.376, -5.366, 24.73], [-17.158, -6.178, 24.73], [-19.941, -6.991, 24.73], [-15.767, -2.724, 24.73], [-18.55, -3.537, 24.73], [-14.376, -8.412, 24.73], [-17.159, -9.225, 24.73], [-12.985, -1.912, 24.73]]}, "structure_relaxed_by_DFT": {"cell_angstrom": [[-6.957, 4.063, 0.0], [-6.957, -8.126, 0.0], [0.0, 0.0, 30.23]], "elements": ["Ni", "Ni", "Ni", "Ni", "Ni", "Ni", "B", "B", "B", "Ni", "Ni", "Ni", "B", "B", "B", "Ni", "Ni", "Ni", "Ni", "Ni", "Ni", "Ni", "Ni", "Ni", "Ni", "Ni", "Ni", "B", "B", "B", "B", "B", "B", "Ni", "Ni", "Ni", "Ni", "Ni", "Ni", "Ni", "Ni", "Ni", "Ni", "Ni", "Ni", "B", "B", "B", "B", "B", "B", "Ni", "Ni", "Ni", "Ni", "Ni", "Ni", "Ni", "Ni", "Ni", "Ni", "Ni", "Ni", "B", "B", "B", "B", "B", "B", "Ni", "Ni", "Ni", "Ni", "Ni", "Ni", "Ni", "Ni", "Ni", "B", "B", "B", "Ni", "Ni", "Ni", "B", "B", "B", "Ni", "Ni", "Ni", "Sn", "Sn", "Sn", "Sn", "Sn", "Sn", "Sn", "Sn", "Sn", "Sn", "Sn", "Sn", "Sn", "Sn", "Sn", "Sn", "Sn", "Sn", "Sn", "Sn", "Sn", "Sn", "Sn", "Sn", "Sn", "Sn", "Sn", "Sn", "Sn", "Sn", "Sn", "Sn", "Sn", "Sn", "Sn", "Sn", "Sn", "Sn", "Sn", "Sn"], "positions_angstrom": [[-8.696, -3.377, 5.5], [-1.74, 0.686, 5.5], [-8.696, 0.686, 5.5], [-4.0, -4.5, 6.013], [-10.957, -4.5, 6.013], [-4.0, -0.437, 6.013], [-10.349, -2.422, 6.047], [-3.392, 1.641, 6.047], [-3.392, -2.422, 6.047], [-6.436, -4.5, 6.013], [-6.436, 3.626, 6.013], [-6.436, -0.437, 6.013], [-7.044, -2.422, 6.047], [-7.044, -6.485, 6.047], [-7.044, 1.641, 6.047], [-8.696, -1.335, 6.594], [-8.696, -5.398, 6.594], [-1.74, -1.335, 6.594], [-12.175, -2.424, 6.922], [-5.218, 1.639, 6.922], [-5.218, -2.424, 6.922], [-7.523, -3.39, 7.808], [-7.523, -7.452, 7.808], [-7.523, 0.673, 7.808], [-9.87, -3.39, 7.808], [-2.913, 0.673, 7.808], [-2.913, -3.39, 7.808], [-6.936, -1.365, 7.744], [-6.936, -5.427, 7.744], [-6.936, 2.698, 7.744], [-10.457, -1.364, 7.745], [-10.457, -5.427, 7.745], [-3.5, -1.364, 7.745], [-5.218, -4.402, 8.351], [-12.174, -4.402, 8.351], [-5.218, -0.339, 8.351], [-8.696, -1.292, 8.962], [-8.696, -5.355, 8.962], [-1.739, -1.292, 8.962], [-11.001, -2.297, 9.569], [-4.044, 1.766, 9.569], [-4.044, -2.297, 9.569], [-6.39, -6.36, 9.569], [-6.39, 1.766, 9.569], [-6.39, -2.297, 9.569], [-10.435, -0.265, 9.569], [-10.435, -4.328, 9.569], [-3.478, -0.265, 9.569], [-6.956, -0.265, 9.569], [-6.956, -4.328, 9.569], [-6.956, 3.798, 9.569], [-8.692, -3.302, 10.152], [-1.738, 0.753, 10.175], [-8.692, 0.762, 10.183], [-5.214, -4.264, 10.782], [-12.179, -4.291, 10.779], [-5.219, -0.206, 10.79], [-7.523, -1.185, 11.341], [-7.527, -5.256, 11.326], [-7.516, 2.856, 11.372], [-9.864, -1.206, 11.34], [-9.85, -5.288, 11.312], [-2.906, -1.196, 11.355], [-6.945, -3.241, 11.365], [-6.954, -7.308, 11.372], [-6.935, 0.819, 11.399], [-10.445, -3.251, 11.329], [-3.506, 0.817, 11.379], [-3.475, -3.242, 11.385], [-12.182, -2.207, 12.112], [-5.244, 1.844, 12.182], [-5.206, -2.212, 12.154], [-8.717, -3.32, 12.508], [-1.755, 0.818, 12.551], [-8.674, 0.782, 12.567], [-4.001, -4.226, 13.2], [-10.994, -4.224, 13.099], [-3.98, -0.115, 13.247], [-10.384, -2.241, 12.999], [-3.416, 1.905, 13.016], [-3.329, -2.197, 13.035], [-6.47, -4.222, 13.242], [-13.38, -4.153, 13.237], [-6.462, -0.156, 13.296], [-7.089, -2.207, 12.982], [-7.056, -6.249, 12.978], [-7.036, 1.873, 13.076], [-8.746, -1.332, 13.752], [-8.742, -5.312, 13.877], [-1.709, -1.252, 13.838], [-16.203, -3.22, 15.36], [-12.078, -7.448, 15.457], [-14.693, -8.47, 15.824], [-17.572, -9.396, 15.567], [-13.389, -2.049, 15.302], [-10.78, -4.388, 15.603], [-13.728, -5.071, 15.663], [-16.581, -6.291, 16.022], [-19.129, -6.474, 14.753], [-21.88, -7.394, 15.384], [-8.867, -3.778, 18.608], [-11.642, -4.584, 18.694], [-14.421, -5.387, 18.623], [-17.269, -6.178, 18.84], [-20.02, -7.052, 18.792], [-15.755, -2.716, 18.657], [-18.538, -3.53, 18.439], [-14.326, -8.426, 18.806], [-17.144, -9.198, 18.569], [-12.974, -1.893, 18.668], [-16.449, -2.932, 21.707], [-12.276, -7.808, 21.707], [-15.058, -8.62, 21.707], [-17.841, -9.433, 21.707], [-13.667, -2.12, 21.707], [-10.884, -4.354, 21.707], [-13.667, -5.167, 21.707], [-16.45, -5.979, 21.707], [-19.232, -6.792, 21.707], [-22.015, -7.604, 21.707], [-8.797, -3.745, 24.641], [-11.58, -4.557, 24.641], [-14.362, -5.37, 24.641], [-17.145, -6.182, 24.641], [-19.928, -6.995, 24.641], [-15.754, -2.729, 24.641], [-18.536, -3.541, 24.641], [-14.362, -8.417, 24.641], [-17.145, -9.229, 24.641], [-12.971, -1.916, 24.641]]}, "work_of_adhesion_is_capped": "The calculated work to part is larger than the metal's own work of cohesion, so the work of adhesion is the latter. The work to part is the interface's, and a margin of under about 0.1 J/m² doesn't settle which would break first.", "notes_on_the_results": {"warnings": ["The first layer has been pulled out of shape. For 1 of its 10 Sn, the nearest atom of the film's other layers is 4.18 Å away, against 3.02 Å as it was laid. Parting the film just behind that layer wasn't calculated.", "The ceramic's top, from which the height is taken, is at its highest Ni, and 0.24 Å above the bare face's. Of the atoms in its outer 1 Å, 7 of 9 Ni have risen by 0.11 to 0.24 Å and 2 of 6 B have sunk by 0.11 Å. The rest have kept their heights within 0.1 Å."]}, "run_times": ["search of a film's placings with PET-MAD (130 atoms): 145 s on 16 vCPUs (AMD EPYC).", "r²SCAN+rVV10 relaxation of a slab, 5 runs (40 to 130 atoms): 55 to 386 s each on 16 vCPUs (AMD EPYC)."]}